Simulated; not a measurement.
{"formula": "ScIn3S6", "space_group": "R3", "property": "phonon spectrum", "method": {"name": "harmonic phonons by finite displacements in r²SCAN", "program": "The DFT code for the forces and phonopy 4.13 for the interpolation, with our own scripts for the force constants and sums", "known_error": "In our tests of r²SCAN on insulators without moments, the highest optical frequency at Γ, without any longitudinal shift, was typically 1.3% from the measured one (91 crystals) and the entropy at 298 K 1.2% (62), with nine in ten within about 6 and 4%, but one soft polar mode was 30% too low."}, "notes": ["The force constants are from frozen waves at 4 distinct wavevectors, on a superlattice that is at least 13 Å across.", "The LO–TO splitting is from Born charges and ε∞ found by perturbation theory with r²SCAN.", "The optical frequencies at Γ are without the shift of the longitudinal modes.", "The sums over the modes are given whether or not the crystal survives to each temperature, and leave out anharmonicity and thermal expansion.", "An instability between the calculated wavevectors could be missed, as could a weak one to a uniform strain.", "The Debye temperature is that of a Debye spectrum with the same mean frequency, and can lie far from the usual one, which rests on the sound waves.", "The dispersion's lines are in the reciprocal axes of the conventional cell, and run from Γ up to the wave that doubles the primitive cell. A point with * is interpolated, which is least sure for the lowest branches, and can make a real mode imaginary. At ζ = 0 the longitudinal modes have their shift for that direction.", "Wavevectors q are in the reciprocal axes of the conventional cell.", "The remaining notes are on the crystal's structure and ground state.", "The gap in r²SCAN is typically 20 to 30% too narrow, by our tests."], "values": {"has_imaginary_modes": false, "highest_frequency_cm-1": 360, "optical_frequencies_at_gamma_cm-1": [72, 90, 90, 94, 115, 115, 145, 146, 146, 162, 162, 200, 200, 201, 224, 224, 229, 257, 257, 262, 278, 278, 289, 307, 337, 337, 337], "highest_longitudinal_frequency_at_gamma_cm-1": 360, "frequencies_at_zone_boundary_cm-1": {"q = (0, 1/2, 1)": [55, 66, 71, 72, 80, 87, 92, 104, 118, 144, 159, 168, 179, 183, 187, 190, 206, 216, 222, 235, 255, 269, 276, 286, 296, 305, 312, 327, 336, 338], "q = (1/2, 0, 1/2)": [56, 60, 63, 66, 76, 83, 124, 129, 134, 143, 147, 160, 173, 175, 178, 197, 201, 208, 229, 241, 251, 257, 267, 272, 293, 297, 325, 333, 339, 349], "q = (0, 0, 3/2)": [59, 59, 66, 67, 67, 81, 126, 132, 132, 156, 156, 161, 174, 174, 187, 187, 202, 219, 224, 224, 246, 246, 289, 300, 308, 308, 317, 317, 332, 355]}, "dispersion_cm-1": {"(ζ, 0, 0)": {"ζ = 0": [0, 0, 0, 72, 90, 90, 94, 115, 116, 145, 146, 148, 162, 174, 200, 201, 201, 224, 226, 229, 257, 262, 277, 278, 289, 307, 327, 337, 337, 360], "ζ = 3/4*": [54, 57, 65, 71, 78, 90, 97, 120, 134, 149, 159, 164, 168, 180, 185, 196, 203, 210, 227, 235, 250, 266, 275, 282, 295, 302, 321, 327, 339, 348], "ζ = 3/2": [55, 66, 71, 72, 80, 87, 92, 104, 118, 144, 159, 168, 179, 183, 187, 190, 206, 216, 222, 235, 255, 269, 276, 286, 296, 305, 312, 327, 336, 338]}, "(ζ, ζ, 0)": {"ζ = 0": [0, 0, 0, 72, 90, 90, 94, 115, 116, 145, 146, 148, 162, 174, 200, 201, 201, 224, 226, 229, 257, 262, 277, 278, 289, 307, 327, 337, 337, 360], "ζ = 1/3*": [57, 61, 67, 70, 73, 92, 94, 111, 139, 146, 155, 161, 175, 184, 186, 196, 200, 208, 230, 233, 254, 263, 270, 280, 290, 299, 321, 329, 338, 344], "ζ = 1/2": [55, 66, 71, 72, 80, 87, 92, 104, 118, 144, 159, 168, 179, 183, 187, 190, 206, 216, 222, 235, 255, 269, 276, 286, 296, 305, 312, 327, 336, 338]}, "(0, 0, ζ)": {"ζ = 0": [0, 0, 0, 72, 90, 90, 95, 115, 115, 146, 146, 162, 162, 191, 200, 200, 202, 224, 224, 229, 257, 257, 278, 278, 286, 302, 337, 337, 337, 351], "ζ = 3/4*": [37, 38, 66, 74, 76, 84, 96, 114, 131, 152, 155, 164, 166, 182, 193, 198, 198, 222, 226, 226, 249, 257, 287, 288, 289, 301, 331, 332, 334, 353], "ζ = 3/2": [59, 59, 66, 67, 67, 81, 126, 132, 132, 156, 156, 161, 174, 174, 187, 187, 202, 219, 224, 224, 246, 246, 289, 300, 308, 308, 317, 317, 332, 355]}}, "density_of_states": {"bin_width_cm-1": 20, "percent_of_modes": [0, 1, 5, 11, 6, 4, 4, 7, 8, 9, 6, 7, 4, 7, 6, 4, 8, 4]}, "mean_frequency_cm-1": 194, "mean_frequency_by_element_cm-1": {"Sc": 200, "In": 113, "S": 234}, "debye_temperature_of_the_mean_frequency_K": 373, "widest_gap_cm-1": 0, "zero_point_energy_meV_per_atom": 36.1, "vibrational_free_energy_meV_per_atom": {"50 K": 36, "100 K": 32, "200 K": 15, "298 K": -12, "600 K": -139, "1000 K": -365}, "vibrational_entropy_J_per_K_mol_atoms": {"50 K": 3.3, "100 K": 10.1, "200 K": 22.4, "298 K": 31.1, "600 K": 47.8, "1000 K": 60.3}, "isochoric_heat_capacity_J_per_K_mol_atoms": {"50 K": 6.2, "100 K": 13.9, "200 K": 20.8, "298 K": 22.9, "600 K": 24.4, "1000 K": 24.7}, "isochoric_specific_heat_at_298_K_J_per_g_K": 0.394, "mean_on_site_force_constant_N_per_m": {"Sc": 122, "In": 113, "S": 114}, "rms_displacement_along_one_axis_at_298_K_Å": {"Sc": 0.097, "In": 0.101, "S": 0.096}, "rms_displacement_along_one_axis_at_0_K_Å": {"Sc": 0.049, "In": 0.041, "S": 0.052}, "rms_displacement_by_axis_at_298_K_Å": {"Sc": {"c": 0.101, "perpendicular to c": 0.094}, "In": {"c": 0.109, "perpendicular to c": 0.097}, "S": {"c": 0.103, "perpendicular to c": 0.093}}}, "structure": {"cell": {"a": 6.57, "c": 17.694}, "sites": [["Sc", "3a", 0, 0, 0], ["In", "3a", 0, 0, 0.2049], ["In", "3a", 0, 0, 0.4971], ["In", "3a", 0, 0, 0.7025], ["S", "9b", 0.0022, 0.701, 0.0978], ["S", "9b", 0.0077, 0.3085, 0.5984]], "relaxed_in": "r²SCAN", "starting_structure": "a calculated one from the Alexandria database"}, "ground_state": {"method": "r²SCAN", "program": "dft", "energy_above_hull_meV_per_atom": 38, "magnetic_order": "none"}, "notes_on_the_results": {"notes": ["The zone's boundary is listed only where a wave doubles the cell. The softest mode there has 76% of its kinetic energy on In and 20% on S. In moves furthest.", "The spectrum has no gap wider than 6 cm⁻¹."]}, "run_times": {"this_property": ["r²SCAN single point, 21 runs (10 atoms, 128 k-points): 17 to 57 s each on 4 vCPUs (AMD EPYC), summing to 14 min.", "r²SCAN single point, 72 runs (20 atoms, 64 k-points): 13 to 32 s each on 16 vCPUs, summing to 22 min.", "r²SCAN DFPT permittivity and Born charges with their ground state (10 atoms, 4×4×4 k-mesh, further k-points of its own for the field's response): 85 s on 4 vCPUs (Intel Xeon 6975P-C).", "phonopy, phonon spectrum and thermal properties from given force constants (10 atoms): 3 s on 4 vCPUs (AMD EPYC).", "phonopy, phonon density of states from given force constants (10 atoms): 2 s on 4 vCPUs (AMD EPYC).", "phonopy, phonon dispersion from given force constants (10 atoms): 1 s on 4 vCPUs (AMD EPYC).", "Together these used 6.9 vCPU-hours."]}}